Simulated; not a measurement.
{"formula": "C24H24O2S6", "space_group": "P-1", "property": "effective masses", "method": {"name": "r²SCAN+rVV10 without spin–orbit coupling or phonons, as the bare bands' conductivity masses, averaged over each edge's carriers at 300 K", "program": "The DFT code and BoltzTraP2 26.3.1", "known_error": "We have no test on crystals of molecules, whose masses depend strongly on the functional, and whose real carriers often hop as small polarons."}, "notes": ["A carrier's mass is the harmonic mean over directions.", "The distance to the next band is the least at one k-point, among the states within 0.1 eV of the edge.", "Values are capped at 50 mₑ. A heavier mass is only rough, and the interpolation's noise can make it far too light.", "Coordinates of k are in the reciprocal axes of the conventional cell."], "caution": "Some of these results are doubtful; see the notes after them.", "structure": {"cell": {"a": 6.232, "b": 8.571, "c": 11.401, "alpha": 79.26, "beta": 78.87, "gamma": 87.69}, "sites": [["C", "2i", -0.0033, 0.2277, 0.2362], ["C", "2i", 0.0079, 0.9269, 0.6995], ["C", "2i", 0.0815, 0.7835, 0.0583], ["C", "2i", 0.0895, 0.9488, 0.9906], ["C", "2i", 0.1477, 0.2144, 0.5498], ["C", "2i", 0.1958, 0.2657, 0.1573], ["C", "2i", 0.2878, 0.4664, 0.4019], ["C", "2i", 0.2907, 0.9834, 0.9108], ["C", "2i", 0.3358, 0.2947, 0.4547], ["C", "2i", 0.3475, 0.1423, 0.1599], ["C", "2i", 0.439, 0.8599, 0.9098], ["C", "2i", 0.4829, 0.54, 0.3087], ["H", "2i", -0.0009, 0.2146, 0.5121], ["H", "2i", 0.1137, 0.2702, 0.6305], ["H", "2i", 0.1416, 0.6919, 0.7548], ["H", "2i", 0.1438, 0.4708, 0.3592], ["H", "2i", 0.2292, 0.3791, 0.0971], ["H", "2i", 0.2458, 0.5352, 0.4753], ["H", "2i", 0.3266, 0.099, 0.8545], ["H", "2i", 0.3747, 0.2274, 0.3805], ["H", "2i", 0.3701, 0.4658, 0.6516], ["H", "2i", 0.4542, 0.6642, 0.272], ["H", "2i", 0.4822, 0.2901, 0.4954], ["H", "2i", 0.481, 0.5226, 0.7681], ["O", "2i", 0.064, 0.2855, 0.8656], ["S", "2i", 0.2298, 0.0101, 0.5954], ["S", "2i", 0.2366, 0.9763, 0.2636], ["S", "2i", 0.3385, 0.6875, 0.011]], "relaxed_in": "r²SCAN+rVV10", "starting_structure": "a measured one from the Crystallography Open Database"}, "values": {"electron_mass_mₑ": 2.5, "electron_masses_by_direction_mₑ": {"at 3° from a": 0.92, "at 8° from c": 8.9, "normal to the ac plane": "over 50"}, "electron_density_of_states_mass_mₑ": 4.8, "effective_density_of_conduction_states_at_300_K_per_cm3": 2.6e+20, "conduction_bottom_at": "zone-boundary point k = (0, 0, 0.5)", "distance_to_the_next_conduction_band_eV": 1.51, "hole_mass_mₑ": 1.3, "hole_masses_by_direction_mₑ": {"along a": 0.45, "at 13° from c": 20, "at 7° from the normal to the ac plane": 49}, "hole_density_of_states_mass_mₑ": 3.3, "effective_density_of_valence_states_at_300_K_per_cm3": 1.5e+20, "valence_top_at": "zone-boundary point k = (0, 0.5, 0)", "distance_to_the_next_valence_band_eV": 0.86}, "ground_state": {"method": "r²SCAN+rVV10", "program": "dft", "energy_above_hull_meV_per_atom": 155, "magnetic_order": "none"}, "notes_on_the_results": {"notes": ["Electrons, whose edge lies at the zone-boundary point k = (0, 0, 0.5): 0.92 mₑ at 3° from a, 8.86 at 8° from c and 480 normal to the ac plane, with a harmonic mean of 2.51. Their density-of-states mass, with all bands and valleys, is 4.76 mₑ. At the edge's own wavevector, the next band lies 1.57 eV higher. Among the states within 0.1 eV of the edge, that vertical distance falls to about 1.51 eV.", "HSE06 puts the conduction bottom at zone-boundary point k = (0, 0.5, 0.5), so the electrons' masses may differ from these.", "The remaining notes are on the crystal's structure and ground state.", "In our tests on crystals of molecules, so narrow a gap in r²SCAN+rVV10 was typically 25 to 40% narrower than HSE06's, which may itself be too narrow."]}, "run_times": {"this_property": ["r²SCAN+rVV10 single point with band energies, 6 runs (56 atoms, 48 k-points): from 14 s (bands at 1 k-point) to 64 s (bands at 320 k-points) on 16 vCPUs (AMD EPYC), summing to 4.5 min.", "BoltzTraP2, band interpolation and Boltzmann transport (56 atoms, 2 bands, 569 irreducible k-points): 5 s on 4 vCPUs (AMD EPYC).", "Together these used 72 vCPU-minutes."]}}